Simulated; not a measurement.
{"formula": "KCeTiO4", "space_group": "P4/nmm", "property": "magnetic ground state among collinear orders", "method": {"name": "r²SCAN+U (U = 1 eV on Ce and 1.4 eV on Ti)", "program": "dft", "known_error": "On oxides and halides of Ce and uranium we have tested it on only two measured magnets, which are too few to give its error."}, "notes": ["The moments are spins alone, and a site's is that within a sphere whose radius is about 0.4 of its atom's shortest bond.", "In our tests on UO₂, CeO₂ and CeF₃, the gap in r²SCAN+U was about 1 to 3 eV too narrow (against the measured gaps in Chen and Kaltsoyannis, J. Phys. Chem. C 126, 11426, 2022; Lukens et al., Chemical Science, 2023; and Itoh et al., Journal of Luminescence, 2009)."], "caution": "Some of these results are doubtful; see the notes after them.", "values": {"magnetic_order": "ferromagnetic", "kind_of_order_is_decided_in_this_method": false, "net_moment_μB_per_formula_unit": 1.0, "magnetisation_T": 0.12, "site_moments_μB": {"Ce": 0.93}, "list_of_orders": [{"order": "spins opposed in none of the Ce–Ce pairs at 3.82 Å, none at 3.90 Å, none at 5.39 Å, none at 5.42 Å and all at 10.99 Å", "energy_meV_per_magnetic_atom": 0.0}, {"order": "parallel spins", "energy_meV_per_magnetic_atom": 0}, {"order": "spins opposed in half of the Ce–Ce pairs at 3.82 Å, half at 3.90 Å, all at 5.39 Å, all at 5.42 Å and half at 10.99 Å", "energy_meV_per_magnetic_atom": 0.2}, {"order": "spins opposed in none of the Ce–Ce pairs at 3.82 Å, all at 3.90 Å, none at 5.39 Å, none at 5.42 Å and none at 10.99 Å", "energy_meV_per_magnetic_atom": 0.2}]}, "structure": {"origin_choice": 2, "cell": {"a": 3.824, "c": 13.462}, "sites": [["K", "2c", 0.25, 0.25, 0.0923], ["Ce", "2c", 0.25, 0.25, 0.3958], ["Ti", "2c", 0.25, 0.25, 0.7572], ["O", "2c", 0.25, 0.25, 0.5677], ["O", "2c", 0.25, 0.25, 0.8869], ["O", "4f", 0.75, 0.25, 0.2744]], "relaxed_in": "r²SCAN+U (U = 1 eV on Ce and 1.4 eV on Ti)", "starting_structure": "a calculated one, made by putting other elements into a structure from the Materials Project or the Crystallography Open Database and relaxing it with the learned potential PET-OMat"}, "ground_state": {"method": "r²SCAN+U", "program": "dft", "energy_above_hull_meV_per_atom": 0}, "notes_on_the_results": {"notes": ["By their coarse meshes of k-points, the list's energies can be several meV off.", "The lowest orders that were compared lie within 1 meV per magnetic atom of each other, so in this method the crystal would order only below about 10 K, if at all, unless other pairs of spins couple more strongly.", "The magnetic order is undecided, since the lowest states are too close to rank with confidence. One of them has opposed spins and no net moment, and the values are for another. The pairs that O bridges at over 140° are Ce–O–Ce at 5.41 Å (159°).", "This is the lowest state found from ten collinear starts. The list's distances and energies, per Ce, are from rougher runs with fewer k-points, on the structure relaxed from parallel spins. With the full k-points, and relaxed only where that promised a gain, the best other state lies within 0.1 meV per Ce of it. In the rougher runs, an opposed order at +0.2 meV per Ce has a gap in r²SCAN+U that is 0.20 eV wider than parallel spins'. The list leaves out further states, from +0.2 up.", "An order of the f orbitals strains the crystal by up to 0.3%, which is averaged out in the structure that is given.", "The electrons with a U may settle in several states, and this is the lowest that a search found in this cell. The orbitals with a U have less symmetry than the starting structure, and the atoms were free to follow. The moment on Ce is the spin alone, without the orbital moment, which opposes the spin and is usually larger. A run that starts from free atoms' orbitals, with high parallel spins, ends instead in a metal. That lies 58 meV per atom above the lowest state that a search of the orbitals finds, with both on a starting guess that a learned potential had relaxed and DFT hadn't."]}}